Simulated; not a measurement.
{"formula": "Eu4OBr6", "space_group": "P6_3mc", "property": "Bader charges", "method": {"name": "r²SCAN+rVV10, with Bader's analysis of the density", "program": "our DFT code", "known_error": "In our tests on over 100 crystals, our DFT code's and VASP's mean charges of an element differed by 0.01 e in the median, and by about 0.3 e at most, in perchlorates, where our DFT code's match a calculation with all the electrons."}, "notes": ["A Bader charge is not an oxidation state: in a salt it's usually smaller, and in an alloy it also counts how the atoms share the space.", "Our own script averages the atoms' charges, and gives any maximum of the density on a bond between two like atoms of a non-metal or metalloid to those atoms.", "The remaining notes are on the crystal's structure and ground state.", "r²SCAN can make the volume of a compound of divalent Eu 5% too small.", "r²SCAN puts europium's filled 4f states too high, so the real gap may be much wider than r²SCAN's.", "r²SCAN+rVV10 can choose the wrong magnetic order, or give one to a crystal that really has none."], "structure": {"cell": {"a": 9.734, "c": 7.421}, "sites": [["Eu", "2b", "1/3", "2/3", 0], ["Eu", "6c", 0.2002, 0.7998, 0.4151], ["O", "2b", "1/3", "2/3", 0.3149], ["Br", "6c", 0.1376, 0.8624, 0.028], ["Br", "6c", 0.4668, 0.5332, 0.7102]], "relaxed_in": "r²SCAN+rVV10", "starting_structure": "a measured one from the Crystallography Open Database"}, "values": {"mean_charges_e": {"Eu": 1.53, "O": -1.43, "Br": -0.79}, "mean_basin_volumes_Å3": {"Eu": 20.2, "O": 15.0, "Br": 34.6}}, "ground_state": {"method": "r²SCAN+rVV10", "program": "our DFT code", "energy_above_hull_meV_per_atom": 0, "magnetic_order": "ferromagnetic"}, "run_times": {"this_property": ["Our DFT code, r²SCAN+rVV10 single point with Bader charges (22 atoms, 96 k-points, spin-polarised): 1.8 min on 16 vCPUs (AMD EPYC)."]}}